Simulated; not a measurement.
{"material": "amorphous Hf₅₄Bi₂₈Si₁₈ oxide", "nominal_atomic_percent": {"Bi": 9.79, "Hf": 18.88, "O": 65.03, "Si": 6.29}, "how_its_cells_were_made": "The learned potential PET-MAD-S 1.6 cooled 6 melts of about 101 atoms (starting temperature 4400 to 4500 K) at 97 to 99 K/ps, with its pressure corrected to DFT's, to 45% of their starting temperature, and then to 300 K in a few ps. VASP, in r²SCAN+rVV10 without spin, then relaxed each glass's atoms and volume at 0 K. Springs kept the hot anions from pairing. So fast a quench leaves more disorder than a real glass has, and the composition may really crystallise or unmix.", "cell": "Number 4 of 6. One cell's values scatter about the glass's.", "atoms_in_the_cell": {"Bi": 10, "Hf": 19, "O": 65, "Si": 6}, "structure": {"method": "A learned potential's quench, last relaxed in r²SCAN+rVV10 by our DFT code.", "cubic_cell_side_angstrom": 11.231, "positions_angstrom": {"Bi": [[8.35, 5.14, 10.38], [4.71, 4.32, 0.0], [7.36, 1.63, 9.82], [8.78, 9.44, 7.51], [4.54, 1.96, 3.91], [0.9, 5.51, 0.75], [10.01, 2.42, 1.38], [1.24, 7.83, 4.08], [9.06, 7.43, 1.86], [3.2, 8.83, 9.22]], "Hf": [[6.39, 6.92, 7.46], [2.62, 10.86, 5.92], [10.82, 2.03, 5.49], [6.07, 9.82, 4.88], [9.92, 10.25, 4.14], [7.39, 11.18, 2.3], [0.22, 5.97, 8.01], [2.71, 4.19, 6.63], [0.45, 0.4, 8.26], [11.23, 3.32, 9.47], [4.62, 10.4, 0.92], [8.5, 4.28, 7.09], [9.79, 10.58, 0.06], [9.39, 7.1, 5.08], [7.56, 1.5, 5.84], [3.61, 7.28, 6.24], [1.94, 1.5, 0.34], [3.7, 1.46, 9.02], [3.74, 5.15, 3.18]], "O": [[7.63, 2.49, 7.72], [7.12, 5.36, 6.01], [0.04, 0.73, 0.63], [6.7, 3.57, 10.72], [5.45, 8.14, 5.79], [10.75, 3.26, 3.71], [6.0, 2.99, 5.45], [3.52, 9.13, 2.01], [10.84, 2.19, 7.63], [1.36, 1.64, 9.56], [0.79, 3.26, 0.36], [7.29, 5.45, 8.52], [9.98, 11.22, 9.36], [1.95, 6.16, 6.73], [10.81, 8.79, 10.98], [8.26, 6.6, 3.58], [1.69, 10.16, 4.05], [5.81, 9.98, 2.77], [3.49, 2.69, 10.69], [11.18, 0.73, 3.6], [2.69, 0.16, 7.84], [7.95, 7.8, 6.45], [7.21, 7.08, 11.18], [10.14, 8.97, 5.79], [3.56, 3.72, 4.78], [3.23, 0.03, 10.86], [1.48, 7.55, 2.0], [9.94, 5.81, 6.55], [4.5, 11.13, 5.15], [5.42, 9.13, 10.84], [1.31, 4.24, 8.2], [0.94, 9.81, 9.01], [9.39, 10.35, 2.14], [3.27, 6.77, 4.33], [4.35, 3.61, 1.93], [8.5, 0.95, 0.76], [2.32, 1.34, 4.63], [7.97, 9.82, 4.11], [10.14, 5.63, 1.39], [6.96, 10.86, 6.39], [1.33, 7.42, 9.05], [2.42, 0.81, 2.17], [5.91, 0.65, 1.08], [7.98, 9.65, 10.97], [9.34, 0.54, 5.47], [7.03, 1.15, 3.84], [0.03, 5.39, 10.04], [9.02, 3.02, 5.62], [2.63, 8.95, 6.43], [3.82, 6.39, 1.59], [9.77, 4.49, 8.56], [2.81, 7.87, 11.0], [3.67, 2.86, 7.67], [9.52, 3.02, 10.6], [10.18, 7.88, 8.53], [0.61, 0.22, 6.26], [5.51, 0.89, 9.12], [5.61, 5.16, 3.9], [4.46, 7.29, 8.17], [7.01, 8.34, 8.84], [10.35, 8.28, 3.47], [11.13, 5.96, 4.3], [0.97, 3.77, 5.57], [4.69, 5.33, 6.47], [1.7, 4.66, 3.03]], "Si": [[2.99, 7.78, 1.36], [0.14, 8.48, 9.49], [6.91, 8.52, 10.48], [1.55, 0.46, 3.48], [5.78, 4.63, 5.39], [0.5, 4.46, 4.11]]}}, "density": {"method": "The volume that VASP's r²SCAN+rVV10 gave after the learned potential's quench.", "known_error": "It was 4% from the measured density (root mean square) in 45 oxide glasses and dense films.", "g_per_cm3": 7.84}, "thermal_conductivity": {"method": "Calculated by the harmonic theory of Allen and Feldman, in r²SCAN+rVV10 without spin, by our plane-wave PAW DFT code. That relaxed the cell's atoms again at its volume, to 0.003 eV/Å, and found its force constants by perturbation theory, at 500 eV and Γ. They were interpolated to 4×4×4 wavevectors, with the long-ranged forces of the Born charges. A mode's diffusivity sums its couplings to the others by the heat flux, and we gave that sum's delta function a Gaussian's standard deviation of 1.1 meV, which is four spacings of the lower half of the modes. The modes have Bose–Einstein statistics, and the structure is frozen at every temperature. Anharmonicity, the long free paths of sound waves, any electrons' heat and a film's interfaces are left out.", "known_error": "It usually reads low, and it failed its check on films. For about 55 bulk oxide glasses at room temperature, it gave a median 0.8 of the measured value, and 0.65 to 1.1 for eight in ten. About a quarter of those were measured as diffusivities, which we multiplied by our own heat capacities. For 19 oxide and nitride films the median was 0.8 too, but that range was 0.5 to 1.6, and it predicted the changes between one laboratory's films no better than assuming none. In–Zn and In–Ga–Zn oxides read 0.45 to 0.75, and no oxide of Hf or Zr could be checked. Other temperatures are nearly unchecked, and the cold values can be much lower still, as Si₃N₄'s was at 100 K.", "at_300_k_w_per_m_k": 0.633, "along_x_y_and_z_at_300_k_w_per_m_k": [0.627, 0.615, 0.656], "by_temperature_w_per_m_k": {"100 K": 0.327, "150 K": 0.441, "200 K": 0.526, "250 K": 0.588, "300 K": 0.633, "400 K": 0.689, "500 K": 0.72, "600 K": 0.739}}, "dielectric_response": {"method": "Perturbation theory in r²SCAN+rVV10 by our DFT code, on a shifted 2×2×2 mesh, with the ions' part from the harmonic modes at Γ. One soft mode can dominate that part in a cell.", "known_error": "These weren't themselves checked against measurements. In 356 oxide cells both constants were a median 2% above those of a method in VASP, whose static constant erred by about 25% against measured oxides. That one was 1.6 to 1.8 times too high for five of nine films with much La or Zr, and only 0.4 to 0.6 of the four highest measured constants, those of Nb₂O₅, SrTa₂O₆, LaLuO₃ and a bismuth borate.", "electronic_dielectric_constant": 4.18, "static_dielectric_constant": 19.6, "mean_born_charges_e": {"Bi": 4.11, "Hf": 4.95, "O": -2.41, "Si": 3.53}}, "run_times": ["r²SCAN+rVV10 relaxation, perturbation theory with a field and Allen–Feldman sums in our DFT code (100 atoms): 871 s on 16 vCPUs (AMD EPYC)."]}